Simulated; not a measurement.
{"subject": "Segregation of N to the coincidence interface of Ru(0001) with Si-terminated 3C-SiC(111)", "series": ["Guests at the coincidence interface of Ru(0001) with Si-terminated 3C-SiC(111), in which the guest changes", "N at the interfaces of Ru (hcp), in which the other material or the faces that meet changes"], "method": "Plane-wave PAW r²SCAN, at a cutoff of 510 eV, with no spin–orbit coupling, zero-point energy or entropy. The periodic cell has 156 sites and one guest for every 0.76 nm² of the interface, 9.4 Å from its images. Its size is fixed, and its second interface, whose atoms are held, is 14.8 Å away across the Ru. The learned potential PET-MAD proposed forms at the interface from 48 starts. r²SCAN relaxed 4 of those forms, mostly the likeliest to be lowest. The perfect crystal, in a cell of 96 sites, was searched likewise. The starts had the guest both on sites and in holes, and an atom that it replaces goes to the perfect crystal. A guest beside a vacancy wasn't tried, and a large one may lie lower there. Nor was it tried on the sites of the SiC or inside that, where it may lie lower. Relaxations ran to 0.015 eV/Å, looser than the program's default, on 6 k-points with a Gaussian smearing of 0.25 eV. Each energy is a single point on 31 k-points, at a smearing of 0.15 eV, with a search for lower electronic states, extrapolated to no smearing. In those the program solves a few k-points and interpolates to the rest, which isn't its default, and the search's trials take a coarser mesh. The other cells' meshes are about as dense. The other methods are such single points on r²SCAN's lowest structures, scaled to their own volume of Ru: PBEsol (480 eV, lengths × 0.9954) and RPBE (480 eV, lengths × 1.0116). Neighbours are an element's atoms up to 1.25 times as far as its nearest. A segregation energy is a form's energy less that of the guest's lowest form in the perfect crystal, so a negative one means that the interface binds it. Whether the guest would dissolve or precipitate isn't tested.", "known_errors": "In our tests on 6 cases at interfaces, twice the area moved the lowest segregation energy by 0.04 eV on average (8% of the mean size, and at most 0.11 eV), and the change in the work of separation by 0.07 eV on average (8% of the mean size, and at most 0.18 eV). Harder searches on other potentials found a form over 0.05 eV lower, in the bulk or at the interface, in none of 20 random cases, and on the faces in 4 of 20. None of those tests had a compound wire or SiO2. ", "lab_check": "Too few measurements could be compared to pass or fail our segregation energies at interfaces. Against the only one, a loosely measured enthalpy at Al's interface with Al₂O₃, r²SCAN bound the guest too weakly, by 57% of the measured size.", "clean_interface": {"method": "r²SCAN", "surface_cells_of_wire_and_partner": [4, 3], "angle_between_their_shortest_lattice_vectors_deg": 30.0, "wire_strain_percent": 0, "partner_principal_strains_percent": [1.4, 1.4], "wire_thickness_A": 14.8, "partner_thickness_A": 10.3, "wire_atoms_in_a_full_layer": 12, "wire_atoms_added_at_the_interface": 0, "wires_outer_layers": [{"atoms": 12, "spacing_from_the_partners_first_layer_A": 2.27}], "pairs_across_the_interface": {"Ru-C": {"shortest_A": 2.71}, "Ru-Si": {"shortest_A": 2.44, "within_3.08_A": {"pairs_per_nm2": 23.7, "mean_A": 2.65}}}, "work_of_separation_J_m2": 4.11, "work_of_parting_one_layer_within_the_wire_J_m2": 5.15, "found_by": "learned potentials' searches over translations and the number of the wire's atoms, with the lowest forms relaxed in r²SCAN. The orientation and termination were chosen, and the interface was kept sharp."}, "in_the_perfect_crystal": [{"form": "interstitial", "r²SCAN": {"nearest_site_of_the_clean_cell_A": 1.89, "guest_to_neighbours_A": {"Ru": [2.0, 2.01, 2.01, 2.01, 2.01, 2.01]}, "guest_Voronoi_volume_A3": 8.1, "largest_move_of_the_host_A": 0.12, "guest_Bader_charge_e": -1.13}}, {"form": "interstitial", "r²SCAN": {"nearest_site_of_the_clean_cell_A": 1.5, "guest_to_neighbours_A": {"Ru": [1.84, 1.87, 1.87, 1.87]}, "guest_Voronoi_volume_A3": 9.5, "largest_move_of_the_host_A": 0.33, "guest_Bader_charge_e": -0.99, "above_the_lowest_eV": 0.19}}], "at_the_interface": [{"form": "interstitial, 0.3 Å from the plane", "such_places_per_nm2": 11.84, "r²SCAN": {"nearest_site_of_the_clean_cell_A": 1.56, "guest_to_neighbours_A": {"Si": [1.75], "Ru": [1.89, 1.95, 1.98]}, "guest_Voronoi_volume_A3": 9.9, "largest_move_of_the_host_A": 0.33, "guest_Bader_charge_e": -1.43, "segregation_energy_eV": -1.92}}, {"form": "interstitial, 0.2 Å from the plane", "such_places_per_nm2": 11.84, "r²SCAN": {"nearest_site_of_the_clean_cell_A": 1.52, "guest_to_neighbours_A": {"Si": [1.74], "Ru": [1.89, 1.94, 2.02]}, "guest_Voronoi_volume_A3": 9.9, "largest_move_of_the_host_A": 0.33, "guest_Bader_charge_e": -1.44, "segregation_energy_eV": -1.13}}, {"form": "interstitial, 2.0 Å from the plane", "such_places_per_nm2": 3.95, "r²SCAN": {"nearest_site_of_the_clean_cell_A": 1.79, "guest_to_neighbours_A": {"Ru": [1.94, 1.94, 1.94, 2.07, 2.07, 2.07]}, "guest_Voronoi_volume_A3": 8.1, "largest_move_of_the_host_A": 0.15, "guest_Bader_charge_e": -1.11, "segregation_energy_eV": -0.55}}], "lowest_form": {"segregation_energy_eV": {"r²SCAN": -1.92, "PBEsol": -1.65, "RPBE": -1.79}, "agreement": "The methods agree on the sign. In r²SCAN, PBEsol and RPBE the interface binds the guest. They span 0.27 eV, or 14% of the largest."}, "cohesion": {"method": "The cell is parted between its two materials by 13 Å of vacuum, with a dipole correction, and relaxed. The change in the work of separation is the guest's energy on the faces less that in its lowest form at the interface (Rice and Wang's measure), so a positive one strengthens it and a negative one embrittles it. This is ideal brittle parting, with no plasticity, and it matters only as far as the guest gathers there. r²SCAN relaxed 2 of the potential's forms on the faces. The two materials stay joined at the cell's second interface.", "lab_check": "This sort missed its lab check, of the sign of a guest's effect on adhesion. With the guest in the lowest form that counted on either face, r²SCAN (in some cases r²SCAN+rVV10) had the right sign in 12 of 13 cases where it lowers a measured adhesion, and in 6 of 11 where it raises one (3 of 11 before we found values on oxides' faces unsound, and stopped counting them). With the guest kept on the wire's face those were 9 of 13 and 9 of 11. Most of the measurements are loose, and a bare face can be far more reactive than a real one.", "doubts": ["Some of these results are doubtful; see the notes after them."], "with_the_guest_on_the_face_of_the_wire": {"form": "added, 1.0 Å beyond the outermost plane of the face of Ru", "r²SCAN": {"guest_to_neighbours_A": {"Ru": [1.91, 1.91, 1.91]}, "largest_move_of_the_host_A": 0.11, "guest_Bader_charge_e": -0.92, "change_in_work_function_eV": 0.13, "segregation_energy_eV": -3.1}, "change_in_work_of_separation_eV_per_guest": {"r²SCAN": -1.18, "PBEsol": -1.39, "RPBE": -1.23}, "at_this_coverage": {"r²SCAN": {"J_m2": -0.25, "percent_of_the_clean_work": -6.1}}, "agreement": "The methods agree on the sign. In r²SCAN, PBEsol and RPBE it lowers the work of separation of the interface. They span 0.21 eV, or 15% of the largest."}, "with_the_guest_on_the_face_of_the_other_material": {"form": "added, 1.0 Å beyond the outermost plane of the face of SiC", "r²SCAN": {"guest_to_neighbours_A": {"Si": [1.86, 1.86, 1.86], "C": [2.56, 2.56, 2.56]}, "largest_move_of_the_host_A": 0.26, "guest_Bader_charge_e": -2.13, "change_in_work_function_eV": -0.11, "segregation_energy_eV": -2.94}, "change_in_work_of_separation_eV_per_guest": {"r²SCAN": -1.02, "PBEsol": -1.55, "RPBE": -1.28}, "at_this_coverage": {"r²SCAN": {"J_m2": -0.22, "percent_of_the_clean_work": -5.2}}, "agreement": "The methods agree on the sign. In r²SCAN, PBEsol and RPBE it lowers the work of this parting, which isn't the easiest. They span 0.53 eV, or 34% of the largest."}, "notes_on_the_results": {"doubts": ["In r²SCAN, PBEsol and RPBE, on the faces, the cell without the guest is magnetic, and the guest can change its moments."]}}, "structure": {"about": "The lowest form at the interface, relaxed in r²SCAN, in Å, from the guest outwards. The interface is normal to z.", "cell": [[8.113, 4.684, 0.0], [-8.113, 4.684, 0.0], [0.0, 0.0, 25.065]], "atoms": "N 0.00 0.00 0.00; Si -0.53 0.02 1.67; Ru -1.35 -0.85 -1.03; Ru 0.14 1.70 -0.94; Ru 1.57 -0.82 -0.89; C 0.32 1.63 2.11; C 0.30 -1.57 2.17; Si 2.07 -1.50 1.42; Si 2.15 1.60 1.44; Ru 0.15 0.01 -3.07; C -2.37 0.03 2.08; Ru -2.62 1.59 -0.98; Ru 0.11 -3.16 -0.94; Ru 2.84 1.59 -0.93; Si -0.57 -3.11 1.41; Si -0.63 3.18 1.42; C 2.99 0.02 2.11; Si -3.25 1.59 1.38; Si -3.33 -1.49 1.39; Ru -2.57 0.03 -3.04; Ru -1.19 -2.36 -3.01; Ru -1.19 2.36 -3.02; Ru 1.52 -2.33 -2.98; Ru -3.88 -0.81 -0.94; Ru 1.52 2.35 -3.02; Ru -2.56 -3.12 -0.83; Ru 2.86 0.02 -3.00; Ru -1.17 3.87 -0.93; Si 0.29 1.61 3.99; Si 0.29 -1.56 4.01; Ru 4.22 -0.75 -0.93; C -2.43 -3.10 1.95; C -2.42 3.15 2.09; Si -2.42 0.03 3.97; C 1.17 0.03 4.59; Si 4.75 -0.03 1.38; Si 2.98 0.02 3.97; C -1.54 -1.56 4.57; C -1.52 1.59 4.58; Ru -1.19 -0.78 -5.14; Ru 0.17 1.58 -5.13; Ru 1.52 -0.77 -5.12; Ru -3.88 -2.33 -3.02; Ru -3.91 2.35 -3.03; Si -2.44 -3.10 3.90; Ru -5.26 1.58 -0.82; Si -2.43 3.15 3.96; C 1.20 -3.11 4.58; C -5.11 1.57 1.95; C 1.18 3.16 4.60; C -5.11 -1.52 2.11; Ru -2.53 1.58 -5.15; Ru 0.18 -3.11 -5.14; Ru -5.26 0.02 -3.00; Ru 2.89 1.57 -5.14; C 3.87 -1.55 4.56; C 3.89 1.59 4.56; Si -6.05 -0.03 1.38; C -4.23 0.04 4.56; Ru 5.55 0.01 -3.00; Ru -3.90 -0.77 -5.13; Ru -2.53 -3.11 -5.12; Ru -1.19 3.92 -5.13; Si 1.16 0.03 6.47; Si -5.13 1.58 3.90; Si -5.13 -1.53 3.97; Ru 4.22 -0.77 -5.12; Ru -6.61 -0.75 -0.93; Si -1.55 -1.55 6.45; Si -1.54 1.59 6.46; C -0.66 0.01 7.07; Si 1.17 -3.11 6.46; Ru 0.19 0.01 -7.27; Si 1.16 3.15 6.47; Ru -5.24 1.58 -5.12; C 2.05 -1.53 7.07; C 2.08 1.58 7.07; Si 3.86 -1.55 6.45; Ru -2.52 0.01 -7.25; Si 3.87 1.58 6.45; Ru -1.16 -2.33 -7.26; Ru -1.17 2.36 -7.26; Si -4.25 0.03 6.45; C -0.63 -3.10 7.07; C -0.66 3.16 7.07; Ru 1.54 -2.33 -7.26; Ru 1.54 2.36 -7.26; Ru 2.89 0.01 -7.25; C -3.36 -1.52 7.06; C -3.34 1.58 7.07; C 6.57 0.03 4.56; C -7.82 0.02 2.11; Ru -6.59 -0.77 -5.12; C 4.75 0.01 7.06; Ru -7.96 0.00 -3.03; Ru -3.87 -2.32 -7.27; Ru -3.87 2.36 -7.27; Si -7.83 0.02 3.97; Ru -5.22 0.01 -7.26; Si -0.66 0.03 8.96; Ru 5.59 0.01 -7.26; Si 6.56 0.03 6.45; C -6.06 0.01 7.08; Si 2.04 -1.55 8.96; Si 2.02 1.58 8.96; Ru -1.15 -0.76 -9.39; Si -0.68 -3.10 8.96; Ru 0.20 1.58 -9.38; Si -0.67 3.13 8.96; Ru 1.55 -0.76 -9.39; C 0.23 1.58 9.44; Si -3.37 -1.55 8.96; Si -3.38 1.58 8.96; C 0.23 -1.54 9.61; Ru -2.50 1.58 -9.40; Ru 0.20 -3.11 -9.40; C -2.47 0.02 9.65; Ru 2.91 1.58 -9.40; C 2.94 0.02 9.65; Si 4.75 0.03 8.96; Ru -3.85 -0.77 -9.40; Ru -2.50 -3.11 -9.38; C -2.47 -3.10 9.44; Ru -1.15 3.92 -9.40; Ru 4.26 -0.76 -9.40; C -2.47 3.14 9.61; Ru -7.93 0.01 -7.26; Si -6.07 0.03 8.96; Ru -5.21 1.58 -9.39; C -5.18 1.58 9.44; C -5.18 -1.54 9.61; Ru -6.56 -0.76 -9.40; Ru 0.22 0.01 -11.52; Ru -1.12 -0.76 11.47; Ru 1.58 -0.77 11.47; Ru 0.23 1.58 11.53; Ru -2.48 0.02 -11.51; Ru -1.12 -2.32 -11.52; Ru -1.14 2.36 -11.51; Ru -2.48 1.58 11.47; Ru 1.56 -2.32 -11.52; Ru 1.58 2.37 -11.52; Ru 2.92 0.02 -11.51; Ru 0.23 -3.10 11.47; Ru 2.93 1.58 11.47; Ru -3.82 -0.77 11.47; Ru -1.12 3.92 11.47; Ru -2.47 -3.10 11.53; Ru 4.29 -0.76 11.47; Ru -3.85 -2.32 -11.52; Ru -3.83 2.37 -11.52; C -7.88 0.02 9.65; Ru -5.19 0.01 -11.52; Ru -5.18 1.58 11.53; Ru 5.63 0.01 -11.52; Ru -6.52 -0.76 11.47; Ru -7.89 0.02 -11.51"}, "run_times": ["relaxations with the learned potential PET-MAD, which propose the guest's sites, 3 runs (96 to 156 atoms): 95 to 370 s each on 16 vCPUs (AMD EPYC, Intel Xeon).", "r²SCAN relaxation, 10 runs (96 to 157 atoms): 80 to 698 s each on 8 vCPUs (AMD EPYC).", "r²SCAN single point, with a search for lower electronic states, in the DFT code, 3 runs (96 to 97 atoms): 664 to 996 s each on 8 vCPUs (AMD EPYC).", "PBEsol stresses of the perfect crystal, for its lattice, in the DFT code (2 atoms): 13 s on 16 vCPUs (AMD EPYC).", "PBEsol single point, with a search for lower electronic states, in the DFT code, 2 runs (96 to 97 atoms): 510 to 578 s each on 8 vCPUs (AMD EPYC).", "RPBE stresses of the perfect crystal, for its lattice, in the DFT code (2 atoms): 13 s on 16 vCPUs (AMD EPYC).", "RPBE single point, with a search for lower electronic states, in the DFT code, 2 runs (96 to 97 atoms): 440 to 588 s each on 8 vCPUs (AMD EPYC).", "r²SCAN single point, with a search for lower electronic states, in the DFT code, 4 runs (156 to 157 atoms): 900 to 1,293 s each on 16 vCPUs (AMD EPYC).", "PBEsol single point, with a search for lower electronic states, in the DFT code (157 atoms): 467 s on 16 vCPUs (AMD EPYC).", "PBEsol single point, with a search for lower electronic states, in the DFT code, 4 runs (156 to 157 atoms): 28 to 83 s each on one H200.", "RPBE single point, with a search for lower electronic states, in the DFT code, 4 runs (156 to 157 atoms): 27 to 75 s each on one H200.", "RPBE single point, with a search for lower electronic states, in the DFT code (156 atoms): 557 s on 16 vCPUs (AMD EPYC).", "r²SCAN relaxation, 4 runs (156 to 157 atoms): 26 to 37 s each on one H200.", "r²SCAN single point, with a search for lower electronic states, in the DFT code, 3 runs (156 to 157 atoms): 96 to 144 s each on one H200."]}